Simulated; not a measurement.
{"formula": "Tm4Si2O7S3", "space_group": "I4_1/amd", "property": "band gap", "method": {"name": "HSE06, without phonons or spin–orbit coupling", "program": "our DFT code", "known_error": "In our tests on six semiconductors with 4f electrons in the core, HSE06's gap was narrower than the measured one, mostly an edge of absorption, by 0.35 eV on average and by up to 0.6."}, "notes": ["Real 4f levels can lie within the gap, and absorb light below it.", "The remaining notes are on the crystal's structure and ground state.", "Tm is calculated as trivalent, with its 4f electrons held in the core, so their moment and levels are left out. Its PAW file is pslibrary's, regenerated with an added f projector that was set by agreement with VASP.", "Tm's empty 4f level may really lie below the conduction band, and narrow the gap."], "structure": {"origin_choice": 2, "cell": {"a": 11.528, "c": 13.398}, "sites": [["Tm", "16g", 0.1725, 0.4225, 0.875], ["Tm", "16h", 0, 0.0137, 0.34], ["Si", "16h", 0, 0.1245, 0.0953], ["O", "8e", 0, 0.25, 0.1494], ["O", "16h", 0, 0.0153, 0.1734], ["O", "32i", 0.1245, 0.1086, 0.0407], ["S", "4a", 0, 0.75, 0.125], ["S", "4b", 0, 0.25, 0.375], ["S", "16f", 0.3545, 0, 0]], "relaxed_in": "r²SCAN", "starting_structure": "a measured one from the Crystallography Open Database"}, "values": {"band_gap_eV": 3.65, "gap_type": "direct", "valence_top_at": "Γ", "conduction_bottom_at": "Γ", "least_direct_gap_eV": 3.65}, "ground_state": {"method": "r²SCAN", "program": "our DFT code", "energy_above_hull_meV_per_atom": 16, "band_gap_eV": 3.1, "magnetic_order_without_4f_moments": "none"}, "run_times": {"this_property": ["Our DFT code, HSE06 single point with band energies (64 atoms, 2×2×2 k-mesh, bands at 1 k-point): 4.8 min on 32 vCPUs (AMD EPYC)."]}}